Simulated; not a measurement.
{"formula": "TmRh3C", "space_group": "Pm-3m", "property": "vacancy", "of": {"defect": "C vacancy", "charge": 0}, "method": {"name": "r²SCAN supercell, relaxed in a fixed cell", "program": "our DFT code", "known_error": "In 25 pure metals the vacancy's energy was 0.3 eV from the measured one on average and up to 1.1 eV off; no alloy or metallic compound was checked, and of magnetic compounds only two oxides, whose O vacancies were 0.3 and 0.9 eV too high."}, "notes": ["It is in a supercell of 60 atoms that repeats every 10.1 Å.", "The 4f electrons of Tm are held in the core, so their moments are left out, and their number can't change beside a vacancy.", "The remaining notes are on the crystal's structure and ground state.", "Tm is calculated as trivalent, with its 4f electrons held in the core, so their moment and levels are left out. Its PAW file is pslibrary's, regenerated with an added f projector that was set by agreement with VASP."], "caution": "Some of these results are doubtful; see the notes after them.", "values": {"formation_energy_with_its_atom_put_in_its_element_eV": -1.05, "the_same_with_no_atom_moved_eV": -0.45, "element_as": "graphite (space group P6_3/mmc)", "change_of_net_moment_without_4f_moments_muB": 0.0}, "structure": {"cell": {"a": 4.122}, "sites": [["Tm", "1a", 0, 0, 0], ["Rh", "3c", 0, 0.5, 0.5], ["C", "1b", 0.5, 0.5, 0.5]], "relaxed_in": "r²SCAN", "starting_structure": "a calculated one from the Materials Project"}, "ground_state": {"method": "r²SCAN", "program": "our DFT code", "energy_above_hull_meV_per_atom": 30, "magnetic_order_without_4f_moments": "none"}, "notes_on_the_results": {"notes": ["Since its energy is below zero, the perfect crystal would give up some C to the element.", "Relaxing moves the nearest atoms: 6 Rh by 0.04 Å inwards on average.", "The defect shifts the Fermi level of so small a cell, so the energy can lie 0.5 eV above a lone defect's.", "A learned potential (PET-OMat) gave DFT its first guess, and found no other low minimum by pushing the atoms around this vacancy."]}, "run_times": {"this_property": ["The learned potential PET-OMat, relaxations of a supercell with a vacancy (59 atoms, 1 defect position): 39 s on 16 vCPUs (AMD EPYC).", "Our DFT code, r²SCAN relaxation in a fixed cell, 2 runs (3×3×3 k-mesh, 5 steps): 43 s (59 atoms) and 46 s (60 atoms) on 16 vCPUs (AMD EPYC).", "Our DFT code, r²SCAN single point, 4 runs (59 atoms): from 26 s (3×3×3 k-mesh) to 2.7 min (192 k-points) on 16 vCPUs (AMD EPYC), summing to 5.7 min.", "Our DFT code, r²SCAN single point, 2 runs (5 atoms): 8 s (324 k-points) and 29 s (2,304 k-points) on 4 vCPUs (AMD EPYC).", "Together these used 2.1 vCPU-hours.", "Its runs, timed or not, include those on the perfect crystal, but not any shared ones behind its element's energy."]}}